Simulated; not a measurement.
{"subject": "A step of wet etching: the In–N bond of InF₂(H₂O)–NHIn(OH)₂(H₂O), attacked in water by OH⁻, with 3 further water molecules", "context": "The cluster is a free molecule that stands for one site of InN, with no lattice to hold it. A metal starts with at most four neighbours here, fewer than it has in many solids, and so may react far more easily than its film. Its levels include its uptake of water, which is taken to be fast, so they aren't like for like with a nonmetal's. It can take up only the case's own few waters, which it shares with any second metal, so it may still have too few. The etchant is met in TMAH, KOH and ammonia baths. Clusters and etchants are crossed systematically, so this needn't be a workable etch, and one step's rate isn't a film's etch rate.", "cluster_smiles": "[OH][In]([OH])(<-[OH2])[NH:2][In:1](<-[OH2])([F])[F]", "etchant_smiles": "[OH-:3]", "numbered_atoms": "1 is the centre, 2 leaves it, and 3 or an atom like it attacks. Protons on N, O, S and halogens are free to move, so the names are of the starting forms.", "total_charge": -1, "method": {"search": "A learned potential (OrbMol-v2), with a correction for the solvent that we fitted to DFT, searched at random for the complexes, intermediates and saddles, with protons passing directly or by way of the other molecules. It kept only paths on which the named etchant breaks the named bond, though a water may bind the centre too, and which leave the cluster's other bonds whole. So an attack by another of the molecules, on another bond or on a capping group may be faster. It also left out structures with a further bridge to a metal, which can be much lower. Most of that search ran on a quicker network that we taught to copy the potential, which then refined the lowest. A second search tried more of the waters on each metal, and other ways of sharing them and their protons, at the minima and saddles of the likelier paths, and a third did so again at those that then seemed to decide the barrier. DFT converged those that seemed clearly lower, and ωB97M-V chose among them. B3LYP-D4 binds each of a metal's ligands about 10 kJ/mol more weakly than ωB97M-V. That, and its liking for H₃O⁺, were then allowed for in choosing those forms, the paths and the side wells. All structures are closed shells, so no path by way of radicals, or of the solid's own electrons and holes, was searched.", "structures_and_vibrations": "B3LYP-D4 in PySCF, in a C-PCM continuum of water with SMD's radii (but at least 2 Å for metals), then converged the lowest candidates, followed each saddle downhill to both its ends by relaxations in short steps, and gave the vibrations, by differences of its forces. Its basis is def2-SVP on H to F, and def2-TZVP on heavier atoms without the main groups' f functions, with diffuse functions on N, chalcogens and halogens. Every structure, vibration and energy here is from DFT or beyond. ", "energies": "Final energies are single points by PySCF, in the def2-TZVPD basis with density fitting, in SMD's continuum of water at 25 °C, with SMD18's radii for Br and I and at least 2 Å for each metal. Elements past Kr have def2's scalar-relativistic core potentials, and there is no other relativity, no spin–orbit coupling and no counterpoise correction. The second continuum is C-PCM, with 1.2 times the van der Waals radii (1.32 Å for H, and at least 2.4 Å for metals) and no surface tensions. The values in a vacuum are on the same structures. There most ions with two or more negative charges don't bind their last electrons, which only the basis holds in. CCSD(T) is a composite estimate of its basis limit in a vacuum, with ωB97M-V's solvation energy added: Hartree–Fock in quadruple zeta, MP2's correlation extrapolated from triple and quadruple zeta (both by PySCF), and Psi4's DLPNO-CCSD(T) less its local MP2 in triple zeta, with its normal cut-offs, but for a tight one on pairs and looser ones on triples. The bases are jun-cc-pV(n+d)Z for H, B to F and Al to Cl, cc-pwCVnZ for the d block, and aug-cc-pwCVnZ less its highest diffuse shell for the heavier p block, with core potentials from Cu on. The d block's outer cores and the heavier p block's d shells are correlated, and other cores are frozen. On 14 small reactions of ours, the local approximation was 0.014 eV (0.6% of their mean size) from canonical CCSD(T) on average, and at most 0.04 eV (3%), and bound every complex a little too weakly.", "charges_and_bond_orders": "Charges, Wiberg's bond orders (both in intrinsic atomic orbitals) and frontier levels are ωB97M-V's in SMD. Atoms are numbered by their lines in that point's own structure, and angles are in degrees.", "free_energies": "A free energy adds to each method's energy the zero-point and thermal terms of a rigid rotor and harmonic oscillator, with Grimme's free-rotor entropy for soft modes, at 1 mol/L. Each state is the lowest arrangement that was found for it, with no symmetry number or entropy of conformers, so values are for one bond. Changes of conformer and of hydrogen bonds, the moves of protons away from an intermediate's centre or within the reactants' and products' complexes, and a metal's uptake of water are all taken to be fast.", "barriers_and_rates": "The barrier is the largest rise in free energy along the path, from the separate reactants, their complex, or any intermediate that is reached before that rise's top. B3LYP-D4, with estimated thermal terms, judges which minima off the path are so reached. But where such a minimum seemed deep enough to raise the barrier, and its way in lay within about 30 kJ/mol of that top, ωB97M-V at 25 °C settles it for all methods. Every method's barrier is along the path that is lowest by ωB97M-V, which needn't be its own lowest. Rates are Eyring's, with no tunnelling or recrossing. The continuum is that of pure water at 25 °C at every temperature, which is a rough stand-in for a hot or concentrated bath, and its own entropy is counted in the energy. Bringing molecules together costs a gas's entropy here, so a barrier from the separate reactants probably grows too fast with temperature, by roughly 15 kJ/mol in 100 K, and these rates give no reliable activation energy."}, "known_errors": "These calculations missed their check against measurements, in every method. On 31 measured rates of molecules in water, ωB97M-V's barriers are 13 kJ/mol (17%) off on average, which is over a hundredfold in rate. It orders 49 of 53 clearly different pairs of molecules' rates rightly, but its differences are about as far off as the measured ones are large. Against 19 etch rates of Si, Ge and their compounds, each taken as one site's barrier, it's 27 kJ/mol (30%) off, and orders only 16 of 21 clear pairs rightly, so it doesn't predict selectivities. Its 22 activation energies are 30 kJ/mol (51%) too low on average. No molecule tested an oxidation, fluoride's attack on Si, or any bond of Si or Ge but Si–O, and nothing tested HfO₂, ZrO₂, a low-k film or any III–V compound but AlN. For metals, ωB97M-V's barriers are 15 kJ/mol (29%) too low on average for eight exchanges on dissolved Al and Ga. Against nine etch rates of metals' oxides they are 44 (54%) too low, and order only 8 of 14 clear pairs rightly. Water's own path also runs in such a bath, so a barrier above water's doesn't mean that this etchant slows the step. In our own tests, three new searches in place of the one, with an earlier and less thorough way of following them up, moved 102 barriers by 4 kJ/mol (6%) on average, 13 of them by over 10, and by at most 26. Converging and vibrating the structures again in a triple-zeta basis on every atom moved 21 smaller cases' barriers by 1.2 kJ/mol (1.4%) on average, and by at most 4. The forces leave out the grid's response. Adding it, on a finer grid, moved 34 structures' free energies by 0.3 kJ/mol on average (0.4% of a typical barrier), and by at most 3.", "separate_reactants": {"about": "The zero of every level is the cluster alone at 1 mol/L, and the etchant together with its waters at 1 mol/L, each in the continuum. The cluster's form has NH₂(In)(In) and OH(In) in place of the named form's NH(In)(In) and OH₂(In), since none was found that is clearly lower by ωB97M-V. Its metal has taken up no more water there, so the other levels include any that it then binds.", "cluster": {"centre": "In6", "centre's_charge": 1.72, "centre's_neighbours": [{"atoms": "In6–N5", "group": "NH₂(In), which leaves", "length_ang": 2.15, "bond_order": 0.51, "charge": -1.01, "hydrogen_bonds_accepted": 0}, {"atoms": "In6–O7", "group": "OH", "length_ang": 2.069, "bond_order": 0.52, "charge": -0.91, "hydrogen_bonds_accepted": 1, "angle_from_the_leaving_atom": 108}, {"atoms": "In6–F8", "group": "F", "length_ang": 2.031, "bond_order": 0.48, "charge": -0.7, "hydrogen_bonds_accepted": 0, "angle_from_the_leaving_atom": 112}, {"atoms": "In6–F9", "group": "F", "length_ang": 2.032, "bond_order": 0.48, "charge": -0.7, "hydrogen_bonds_accepted": 0, "angle_from_the_leaving_atom": 111}], "highest_filled_eV": -10.791, "lowest_empty_eV": -0.163, "imaginary_modes_counted_as_real_per_cm": ["11i"]}, "etchant_with_its_waters": {"molecules": "OH⁻ + 3 H₂O", "highest_filled_eV": -9.85}}, "mechanism": "hydrolysis, in which the metal's uptake of water isn't counted as a step of its own", "lowest_path_found": [{"point": "the reactants' complex", "molecules": "In₂H₁₀NO₆F₂⁻ + 2 H₂O", "free_energy_at_25_C_kJ_per_mol": {"ωB97M-V": -75.9, "PBE0-D3(BJ)": -60.3, "r²SCAN-D4": -82.2, "LC-ωPBE-D3(BJ)": -61.8, "ωB97M-V in C-PCM": -105.6}, "energy_without_thermal_terms_by_ωB97M-V_kJ_per_mol": -165.8, "centre": "In6", "centre's_charge": 1.57, "centre's_neighbours": [{"atoms": "In6–N5", "group": "NH₂(In), which leaves", "length_ang": 2.228, "bond_order": 0.41, "charge": -1.01, "hydrogen_bonds_accepted": 0}, {"atoms": "In6–O7", "group": "OH₂", "length_ang": 2.309, "bond_order": 0.26, "charge": -0.75, "hydrogen_bonds_accepted": 0, "angle_from_the_leaving_atom": 94}, {"atoms": "In6–F8", "group": "F", "length_ang": 2.124, "bond_order": 0.36, "charge": -0.7, "hydrogen_bonds_accepted": 1, "angle_from_the_leaving_atom": 90}, {"atoms": "In6–F9", "group": "F", "length_ang": 2.089, "bond_order": 0.42, "charge": -0.74, "hydrogen_bonds_accepted": 0, "angle_from_the_leaving_atom": 175}, {"atoms": "In6–O12", "group": "OH", "length_ang": 2.137, "bond_order": 0.46, "charge": -0.96, "hydrogen_bonds_accepted": 1, "angle_from_the_leaving_atom": 91}, {"atoms": "In6–O13", "group": "OH₂", "length_ang": 2.303, "bond_order": 0.26, "charge": -0.78, "hydrogen_bonds_accepted": 0, "angle_from_the_leaving_atom": 88}], "imaginary_modes_counted_as_real_per_cm": ["31i"]}, {"point": "saddle 1", "what": "Between the two ends of its descents, In6–N5 breaks.", "unstable_mode_per_cm": "120i", "that_mode_mostly_changes": ["N5–In6"], "free_energy_at_25_C_kJ_per_mol": {"ωB97M-V": -13.0, "PBE0-D3(BJ)": 3.0, "r²SCAN-D4": -23.7, "LC-ωPBE-D3(BJ)": 4.3, "ωB97M-V in C-PCM": -52.1}, "energy_without_thermal_terms_by_ωB97M-V_kJ_per_mol": -103.3, "centre": "In6", "centre's_charge": 1.58, "centre's_neighbours": [{"atoms": "In6–N5", "group": "NH₂(In), which leaves", "length_ang": 3.13, "bond_order": 0.08, "charge": -1.03, "hydrogen_bonds_accepted": 1}, {"atoms": "In6–O7", "group": "OH", "length_ang": 2.083, "bond_order": 0.52, "charge": -0.97, "hydrogen_bonds_accepted": 1, "angle_from_the_leaving_atom": 64}, {"atoms": "In6–F8", "group": "F", "length_ang": 2.104, "bond_order": 0.4, "charge": -0.74, "hydrogen_bonds_accepted": 0, "angle_from_the_leaving_atom": 85}, {"atoms": "In6–F9", "group": "F", "length_ang": 2.072, "bond_order": 0.43, "charge": -0.73, "hydrogen_bonds_accepted": 0, "angle_from_the_leaving_atom": 171}, {"atoms": "In6–O12", "group": "OH", "length_ang": 2.097, "bond_order": 0.48, "charge": -0.93, "hydrogen_bonds_accepted": 1, "angle_from_the_leaving_atom": 78}, {"atoms": "In6–O13", "group": "OH₂", "length_ang": 2.308, "bond_order": 0.25, "charge": -0.76, "hydrogen_bonds_accepted": 0, "angle_from_the_leaving_atom": 99}]}, {"point": "the products' complex", "molecules": "InH₇O₄F₂ + InH₇NO₄⁻", "free_energy_at_25_C_kJ_per_mol": {"ωB97M-V": -85.3, "PBE0-D3(BJ)": -64.3, "r²SCAN-D4": -99.4, "LC-ωPBE-D3(BJ)": -72.9, "ωB97M-V in C-PCM": -120.9}, "energy_without_thermal_terms_by_ωB97M-V_kJ_per_mol": -164.2, "centre": "In6", "centre's_charge": 1.59, "centre's_neighbours": [{"atoms": "In6–N5", "group": "NH₃(In), which leaves", "length_ang": 5.958, "bond_order": 0, "charge": -0.81, "hydrogen_bonds_accepted": 0}, {"atoms": "In6–O7", "group": "OH", "length_ang": 2.101, "bond_order": 0.52, "charge": -1.04, "hydrogen_bonds_accepted": 0}, {"atoms": "In6–F8", "group": "F", "length_ang": 2.096, "bond_order": 0.4, "charge": -0.75, "hydrogen_bonds_accepted": 0}, {"atoms": "In6–F9", "group": "F", "length_ang": 2.095, "bond_order": 0.4, "charge": -0.75, "hydrogen_bonds_accepted": 0}, {"atoms": "In6–O11", "group": "OH₂", "length_ang": 2.241, "bond_order": 0.3, "charge": -0.77, "hydrogen_bonds_accepted": 0}, {"atoms": "In6–O12", "group": "OH₂", "length_ang": 2.261, "bond_order": 0.28, "charge": -0.77, "hydrogen_bonds_accepted": 0}, {"atoms": "In6–O13", "group": "OH₂", "length_ang": 2.259, "bond_order": 0.28, "charge": -0.76, "hydrogen_bonds_accepted": 0}]}], "barrier": {"at_25_C_kJ_per_mol": {"ωB97M-V": 62.9, "PBE0-D3(BJ)": 63.3, "r²SCAN-D4": 58.5, "LC-ωPBE-D3(BJ)": 66.0, "ωB97M-V in C-PCM": 53.5}, "range_over_the_methods_kJ_per_mol": 12.5, "that_range_as_percent_of_ωB97M-V's_barrier": 20, "by_ωB97M-V_it_runs": "from the reactants' complex to saddle 1", "its_parts_by_ωB97M-V_kJ_per_mol": {"energy_in_a_vacuum": 65.0, "the_continuum": -2.5, "zero_point_energy": -2.6, "thermal_enthalpy": -2.3, "minus_T_times_entropy": 5.4}, "the_same_rise_by_the_structures'_B3LYP-D4_kJ_per_mol": 65.2}, "rates": [{"celsius": 25, "barrier_by_ωB97M-V_kJ_per_mol": 62.9, "log10_of_the_rate_per_second_with_1_mol_per_L_of_etchant": {"ωB97M-V": 1.8, "PBE0-D3(BJ)": 1.7, "r²SCAN-D4": 2.5, "LC-ωPBE-D3(BJ)": 1.2, "ωB97M-V in C-PCM": 3.4}}, {"celsius": 80, "barrier_by_ωB97M-V_kJ_per_mol": 63.6, "log10_of_the_rate_per_second_with_1_mol_per_L_of_etchant": {"ωB97M-V": 3.5, "PBE0-D3(BJ)": 3.4, "r²SCAN-D4": 4.1, "LC-ωPBE-D3(BJ)": 3.0, "ωB97M-V in C-PCM": 4.8}}], "net_reaction": {"about": "That bond's reaction with the neutral reagent, between separate molecules in the continuum with no explicit water, each at 1 mol/L but for water, which is pure. The form of [OH][In]([OH])(<-[OH2])[NH][In](<-[OH2])([F])[F] that is used has NH₂(In)(In) and OH(In) in place of the named form's NH(In)(In) and OH₂(In), since none was found that is clearly lower by ωB97M-V. The form of [NH2][In]([OH])([OH])<-[OH2] that is used has NH₃(In) and OH(In) in place of the named form's NH₂(In) and OH₂(In), since none was found that is clearly lower by ωB97M-V. Against eight measured equilibria, ωB97M-V's net reactions are 28 kJ/mol (109%) too favourable for the four in which HF replaces a borate's OH, and 6 (47%) off on average for the rest.", "smiles": "O + [OH][In]([OH])(<-[OH2])[NH][In](<-[OH2])([F])[F] >> [NH2][In]([OH])([OH])<-[OH2] + [OH][In](<-[OH2])([F])[F]", "free_energy_at_25_C_kJ_per_mol": {"ωB97M-V": 11.2, "PBE0-D3(BJ)": 18.1, "r²SCAN-D4": 12.3, "LC-ωPBE-D3(BJ)": 14.4, "CCSD(T)": 10.3, "ωB97M-V in C-PCM": 14.7}, "energy_without_thermal_terms_by_ωB97M-V_kJ_per_mol": 38.4}, "starts_in_the_search": 11572, "series": ["MF₂(H₂O)–NHM(OH)₂(H₂O), in which what changes is the element M", "InF₂(H₂O)–NHIn(OH)₂(H₂O) with each etchant"], "structures_ang": {"the separate cluster": ["O 0.804 2.927 0.760", "In -0.358 1.436 -0.021", "O -2.125 1.765 -0.997", "O 0.964 0.552 -1.537", "N -0.626 -0.215 1.356", "In 0.046 -2.155 0.717", "O 1.174 -1.918 -1.001", "F -1.500 -3.438 0.417", "F 1.169 -3.042 2.159", "H 0.488 3.785 0.436", "H -2.077 2.602 -1.483", "H -1.624 -0.281 1.587", "H 1.851 0.950 -1.537", "H -0.151 0.016 2.237", "H 0.877 -2.516 -1.705", "H 1.088 -0.467 -1.388"], "the reactants' complex": ["O 1.110 -1.389 -3.673", "In 0.087 -0.859 -1.971", "O -1.040 -2.393 -1.076", "O -1.276 0.716 -2.175", "N 1.221 -0.338 -0.226", "In 0.025 0.315 1.537", "O -1.812 -0.958 0.955", "F 0.635 -1.421 2.597", "F -1.229 0.933 3.088", "O 0.485 -3.549 0.945", "O 1.169 3.561 0.316", "O 1.554 1.686 2.128", "O -0.986 1.876 0.178", "H 0.489 -1.432 -4.417", "H -1.634 -1.563 0.163", "H -1.064 1.270 -2.941", "H 0.543 -2.786 1.566", "H 1.799 -1.134 0.056", "H 1.875 0.418 -0.444", "H -2.559 -0.396 0.699", "H -0.060 -3.214 0.197", "H 1.394 2.926 1.068", "H 1.024 4.421 0.736", "H -1.673 -2.824 -1.668", "H 1.367 2.019 3.018", "H -0.324 2.607 0.095", "H -1.120 1.509 -0.753"], "saddle 1": ["O 0.263 2.725 -1.193", "In 1.422 0.780 -0.454", "O 0.248 -0.222 -1.900", "O 3.222 1.373 -1.287", "N 0.598 1.024 1.455", "In -1.375 -1.406 1.464", "O -2.196 0.448 0.985", "F -1.396 -1.134 3.551", "F -2.921 -2.783 1.534", "O 2.344 -1.236 0.177", "O -2.009 1.298 -1.569", "O 0.487 -2.366 1.537", "O -1.228 -1.992 -0.763", "H -0.671 2.396 -1.307", "H -2.164 0.958 -0.642", "H 3.097 2.213 -1.754", "H 1.622 -1.733 0.715", "H 0.589 2.015 1.712", "H 1.172 0.558 2.162", "H -1.403 0.974 1.222", "H 2.562 -1.805 -0.577", "H -1.320 0.683 -1.911", "H 0.221 3.419 -0.517", "H 0.779 -0.525 -2.651", "H 0.778 -2.406 2.461", "H -2.095 -1.923 -1.191", "H -0.625 -1.332 -1.259"], "the products' complex": ["O 1.091 -0.454 -1.577", "In -0.886 -1.183 -1.277", "O -0.387 -2.153 0.588", "O -2.124 0.104 -0.135", "N -1.412 0.026 -3.186", "In 1.127 1.441 2.015", "O 3.205 1.688 1.828", "F 0.604 3.468 2.127", "F 1.022 1.172 4.089", "O -1.626 -2.866 -2.271", "O -1.063 0.968 1.988", "O 1.387 -0.791 1.767", "O 0.992 1.707 -0.224", "H 1.712 -1.025 -1.099", "H 3.625 1.514 2.684", "H -2.479 0.840 -0.655", "H 0.656 -1.354 1.272", "H -2.411 -0.007 -3.406", "H -0.913 -0.341 -4.001", "H -1.155 1.012 -3.097", "H -1.587 -3.630 -1.676", "H -1.294 0.319 2.671", "H -1.485 0.617 1.101", "H 1.060 0.833 -0.775", "H 2.223 -0.978 1.312", "H -0.030 -3.038 0.422", "H 0.150 2.114 -0.485"]}, "run_times": ["search by a learned potential (OrbMol-v2) plus a model of solvation (27 atoms): 689 s on 32 vCPUs (AMD EPYC).", "convergence of saddles, with the descents to their ends, by B3LYP-D4 in C-PCM water, in PySCF (27 atoms): 562 s on 16 vCPUs (AMD EPYC).", "relaxation of the lowest candidates by B3LYP-D4 in C-PCM water, in PySCF, 4 runs (27 atoms): 317 to 501 s each on 16 vCPUs (AMD EPYC).", "search by a learned potential (OrbMol-v2) plus a model of solvation, 10 runs (11 to 27 atoms): 42 to 877 s each on 16 vCPUs (AMD EPYC, Intel Xeon).", "vibrations by B3LYP-D4 in C-PCM water, in PySCF, 3 runs (27 atoms): 654 to 798 s each on 32 vCPUs (AMD EPYC, Intel Xeon).", "def2-TZVPD single points in PySCF, in four functionals in SMD water, and in ωB97M-V also in C-PCM and a vacuum, 5 runs (27 atoms): 649 to 940 s each on 8 vCPUs (AMD EPYC, Intel Xeon).", "relaxation of the lowest candidates by B3LYP-D4 in C-PCM water, in PySCF (16 atoms): 458 s on 8 vCPUs (AMD EPYC).", "vibrations by B3LYP-D4 in C-PCM water, in PySCF (16 atoms): 270 s on 16 vCPUs (AMD EPYC).", "relaxation of the lowest candidates by B3LYP-D4 in C-PCM water, in PySCF, 5 runs (3 to 11 atoms): 17 to 149 s each on 4 vCPUs (AMD EPYC, Intel Xeon).", "vibrations by B3LYP-D4 in C-PCM water, in PySCF, 4 runs (3 to 11 atoms): 7 to 174 s each on 4 vCPUs (AMD EPYC).", "search by a learned potential (OrbMol-v2) plus a model of solvation, 2 runs (3 to 8 atoms): 10 to 187 s each on 4 vCPUs (AMD EPYC).", "def2-TZVPD single points in PySCF, in four functionals in SMD water, and in ωB97M-V also in C-PCM and a vacuum, 5 runs (3 to 16 atoms): 18 to 333 s each on 4 vCPUs (AMD EPYC, Intel Xeon)."]}